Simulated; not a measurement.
{"what": "Modifying a surface, as before an etch: added O, on Ge(111), with one Cl on each top Ge atom", "coverage": "2 O atoms in the cell, which is 1.6 per nm², or 2/9 for each (1×1) cell of the unreconstructed face", "series": "The coverage changes, through 1, 2, 3, 9, 18 and 27 in the cell.", "method": "Plane-wave PAW DFT in our DFT code, with a smooth cutoff centred on 570 eV, a Γ-centred 3×3 mesh, a dipole correction, and Gaussian smearing of 0.02 eV, extrapolated to zero. Slabs and gases were relaxed in r²SCAN+rVV10. RPBE, rev-vdW-DF2 and HSE06 are single points on the r²SCAN+rVV10 structures and lattice, and of those only rev-vdW-DF2 has dispersion. The cell keeps the untreated lattice, so a modified layer can be strained. Energies have no zero-point, thermal or spin–orbit terms, and none is a barrier. Each slab's energy had a search for lower electronic states, spin-polarised ones included (a lighter one in HSE06). Each gas is the lowest of a few shapes, in each functional's own lowest spin, which needn't be the measured ground state.", "starting_surface": "Cl₉Ge₅₄H₉, over 124.7 Å². The slab was cut from the bulk crystal, with 3 bilayers and an H-capped back. The lowest bilayer and its H are held.", "search": "Basin hopping with short anneals, on the learned potentials PET-MAD-XS and PET-MAD-S (1.6), which have no spin, tried 3,701 structures, with the added atoms on the surface, in its bonds and beneath it. The surface's own atoms could move, but none was added or lost. A structure didn't count if a molecule had come off, if two like added atoms had bonded, if one lay among the held atoms, or if it stood over 6 Å above the starting top. DFT calculated 10 of them and relaxed 7, with PET-MAD-S choosing the optimiser's steps. The lowest in this cell needn't be the real surface's form, nor one that it can reach.", "known_errors": "This kind's check against measurements passed for structures, and missed for energies and levels. In r²SCAN+rVV10, 25 bond lengths of adatoms on metals, Si and Ge were off by a mean 1.3% (0.03 Å), and the commonest site was right in all 30 layers, though for I on Ni(100) the lowest structure was a rebuilt one, and not the measured overlayer. It overbound H, O, Cl and I on metals by a mean 12% of the bond to the free atom (0.41 eV in 14 cases, against a mark of 8%), and by 28% in the four with a halogen. On those 14, rev-vdW-DF2 erred by 12% and RPBE by 5%. They take the lowest calculated coverage, which can be below the measured one. In r²SCAN+rVV10, eight changes of a work function, ionisation energy or electron affinity were off by a mean 38% (0.51 eV, against a mark of 25%), and 11 of 12 measured signs were right. The largest error was 87% (2.6 eV), for O on diamond, where the search found a rebuilt layer that the real surface needn't have. No binding energy was checked on a semiconductor. Against nine measured enthalpies of reactions among main-group gases, the bare electronic energies were off by a mean 2% (0.16 eV) in r²SCAN+rVV10, 8% in RPBE, 5% in rev-vdW-DF2 and 2% in HSE06. Against four of tungsten's fluorides, which also lack spin–orbit coupling, r²SCAN+rVV10 overbound by a mean 7% (0.9 eV). Removal energies haven't been checked against measurements, and aren't etch rates. They can jump by several eV between coverages, with how well the hole heals. Of about 1,600 whose remaining atoms another calculation also reached, a fifth were over 10% lower with the rest in its lowest known form. RPBE's removal energies can be far below the others'. In one test each on Si, TiN and HfO₂, relaxing the slabs in RPBE at its own volume raised them by 1, 5 and 19% (up to 0.65 eV), which closed under a fifth of that difference. A second search, twice as hard and from another seed, ended over 0.05 eV a cell above or below the first in 3 of 78 plain overlayers, and in 33 of 76 rebuilt layers. Those 33 differed by a median 3% of the mean reaction energy (0.04 eV), and four by over 10%. On the same structures and one k-point, VASP differed from our DFT code by a mean 0.7% in both 173 reaction energies (0.01 eV) and 100 removal energies (0.03 eV). Lower structures can still have been missed. A rebuilt layer's shift of levels depends on the structure that its search ended in, which all the methods share. In 76 such layers a second search moved it by a mean 22% (0.24 eV) in r²SCAN+rVV10, and by up to 2 eV, with a change of sign. It moved 78 plain overlayers' shifts by a mean 4%, and seven of those by 0.05 to 0.5 eV. ", "lowest_structure_in_r²SCAN+rVV10": "Back bonds broken in the cell: 2. Added atoms that lie beneath a neighbour: 1.", "reaction_energies_eV (negative is downhill)": [{"reaction": "1/2 O₂(g) → O(surface)", "mean_from_the_starting_surface": {"r²SCAN+rVV10": -1.89, "RPBE": -1.29, "rev-vdW-DF2": -1.76, "HSE06": -1.65}, "methods_on_its_sign": "they agree", "mean_from_1_to_2_in_the_cell": {"r²SCAN+rVV10": -2.2, "RPBE": -1.7, "rev-vdW-DF2": -2.13, "HSE06": -1.99}}, {"reaction": "O(g) → O(surface)", "mean_from_the_starting_surface": {"r²SCAN+rVV10": -4.72, "RPBE": -4.19, "rev-vdW-DF2": -4.84, "HSE06": -4.36}, "methods_on_its_sign": "they agree"}, {"reaction": "H₂O(g) → O(surface) + H₂(g)", "mean_from_the_starting_surface": {"r²SCAN+rVV10": 0.59, "RPBE": 1.07, "rev-vdW-DF2": 0.66, "HSE06": 0.97}, "methods_on_its_sign": "they agree"}], "taking_off_an_atom": {"about": "The energy to take one atom of the surface into the gas, alone or with ligands from within 5 Å. PET-MAD-S ranked up to 12 unlike atoms that have enough within that reach, mostly with only their own and the nearest others, and DFT relaxed what the easiest of those left behind. That had no further search, so each value is an upper bound on its reaction's energy in this cell. A lone atom was taken from a modified site. Bonds and moves are net changes, since a like atom can drop into the hole. Only these products were tried.", "from_this_surface": [{"leaves_as": "GeCl(g)", "its_unpaired_electrons_in_r²SCAN+rVV10": 1, "energy_eV": {"r²SCAN+rVV10": 3.99, "RPBE": 2.09, "rev-vdW-DF2": 3.12, "HSE06": 3.47}, "methods_on_the_sign": "they agree", "bonds_cut": {"Ge–Ge": 2, "Ge–O": 1}, "net_bonds_gained_by_the_rest": {"Ge–O": 1}, "its_ligands": "It had 1 of its 1 ligand already.", "atoms_tried": 7, "largest_move_of_the_rest_Å": 1.77, "doubts": ["Some of these results are doubtful; see the notes after them."], "notes_on_the_results": {"doubts": ["It has little or no gap in r²SCAN+rVV10, and the mesh was chosen for a slab with one."]}}, {"leaves_as": "GeO(g)", "its_unpaired_electrons_in_r²SCAN+rVV10": 0, "energy_eV": {"r²SCAN+rVV10": 3.27, "RPBE": 1.39, "rev-vdW-DF2": 2.17, "HSE06": 2.98}, "methods_on_the_sign": "they agree", "bonds_cut": {"Ge–Ge": 3, "Ge–Cl": 1, "Ge–O": 2}, "net_bonds_gained_by_the_rest": {"Ge–Ge": 1, "Ge–Cl": 1}, "its_ligands": "It had none of its 1 ligand, and took 1 from other atoms.", "atoms_tried": 4, "largest_move_of_the_rest_Å": 1.61, "doubts": ["Some of these results are doubtful; see the notes after them."], "notes_on_the_results": {"doubts": ["It has little or no gap in r²SCAN+rVV10, and the mesh was chosen for a slab with one."]}}], "from_the_starting_surface": [{"leaves_as": "GeCl(g)", "its_unpaired_electrons_in_r²SCAN+rVV10": 1, "energy_eV": {"r²SCAN+rVV10": 4.72, "RPBE": 2.79, "rev-vdW-DF2": 3.57, "HSE06": 4.5}, "methods_on_the_sign": "they agree", "bonds_cut": {"Ge–Ge": 3}, "its_ligands": "It had 1 of its 1 ligand already.", "atoms_tried": 1, "largest_move_of_the_rest_Å": 0.38, "doubts": ["Some of these results are doubtful; see the notes after them."], "notes_on_the_results": {"doubts": ["It has little or no gap in r²SCAN+rVV10, and the mesh was chosen for a slab with one."]}}]}, "the_modified_layer": {"about": "All in r²SCAN+rVV10, as means over each group. For the surface's own atoms, two numbers are the values before and after the modification. Bonds are judged by distance. A back bond joins two of the starting surface's atoms, other than H and terminal groups, and counts as broken once it's 25% longer or another atom has gone into it. ICOHP (more negative for a stronger covalent bond, and not a bond energy) and the bond order ICOBI come from our DFT code's own, still provisional projection, and compare only between bonds of the same elements. Bader's charges are left out where their basins are in doubt. Löwdin's depend on the projection, and show only trends.", "added_atoms": [{"atoms": "1 O, bonded to 2 Ge, with at least one of those over 0.6 Å above it", "height_over_those_Å": 0.09, "Bader_charge_e": -1.3, "Löwdin_charge_e": -0.75, "O–Ge": {"length_Å": 1.789, "ICOHP_eV": -7.06, "ICOBI": 0.75}}, {"atoms": "1 O, bonded to 2 Ge", "height_over_those_Å": 0.87, "Bader_charge_e": -1.23, "Löwdin_charge_e": -0.7, "O–Ge": {"length_Å": 1.756, "ICOHP_eV": -7.5, "ICOBI": 0.8}}], "lowest_and_highest_added_atom_over_the_starting_top_Å": [-3.83, -1.12], "mean_distance_to_the_nearest_like_added_atom_Å": {"O": 2.74}, "the_surface's_atoms": [{"atoms": "2 Ge, bonded to 1 O of the added atoms", "rise_Å": 0.16, "Bader_charge_e": [0.26, 0.91], "change_of_Löwdin_charge_e": 0.45, "back_bonds_an_atom": {"before": 3.5, "kept": 2.5, "broken": 1.0}, "kept_back_bonds": {"to": "Ge", "length_Å": [2.445, 2.436], "ICOHP_eV": [-5.25, -5.3], "ICOBI": [0.877, 0.84]}}, {"atoms": "1 Ge, bonded to 2 O of the added atoms", "rise_Å": 0.64, "Bader_charge_e": [-0.01, 1.22], "change_of_Löwdin_charge_e": 0.88, "back_bonds_an_atom": {"before": 4.0, "kept": 2.0, "broken": 2.0}, "kept_back_bonds": {"to": "Ge", "length_Å": [2.436, 2.397], "ICOHP_eV": [-5.28, -5.57], "ICOBI": [0.861, 0.814]}}], "broken_back_bonds_in_the_cell": 2}, "levels_eV": {"about": "The edges are the highest filled and lowest empty levels on the mesh, from the vacuum over the top face. The whole slab's are often states of its untreated back, so the upper half's take only levels with a third or more of their weight above about the starting slab's middle, and can jump by 1 eV or more as a level crosses that share. They are a thin slab's, which may be surface states, and aren't the bulk's ionisation energy or electron affinity.", "edges": {"r²SCAN+rVV10": {"before": {"whole_slab": [-6.13, -5.42], "upper_half": [-6.13, -5.42]}, "after": {"whole_slab": [-6.26, -5.49], "upper_half": [-6.26, -5.48]}}, "HSE06": {"before": {"whole_slab": [-6.38, -5.29], "upper_half": [-6.38, -5.29]}, "after": {"whole_slab": [-6.52, -5.36], "upper_half": [-6.52, -5.36]}}}, "rise_of_the_vacuum_level_over_the_held_atoms'_potential": {"r²SCAN+rVV10": 0.1, "RPBE": 0.09, "rev-vdW-DF2": 0.09, "HSE06": 0.11}}, "other_structures": {"others_that_r²SCAN+rVV10_relaxed_to_within_0.01_to_0.2_eV_a_cell": 3}, "structure": {"about": "Relaxed in r²SCAN+rVV10, in Cartesian Å, and without its 27 deepest atoms.", "cell": [[12.0, 0.0, 0.0], [-6.0, 10.392, 0.0], [0.0, 0.0, 30.0]], "added": ["O -2.00 9.06 11.88", "O -2.00 8.68 9.17"], "others": ["Cl 4.00 1.26 13.24", "Cl 0.30 6.76 13.14", "Cl 7.70 6.76 13.14", "Cl 1.98 10.35 13.02", "Cl 6.02 10.35 13.02", "Cl 4.00 6.93 12.99", "Cl -2.00 3.48 12.98", "Cl 1.73 3.63 12.96", "Cl 6.27 3.63 12.96", "Ge 4.00 0.33 11.32", "Ge 0.14 6.72 10.99", "Ge 7.86 6.73 10.99", "Ge 2.00 10.33 10.87", "Ge 6.00 10.33 10.87", "Ge 4.00 6.88 10.84", "Ge 1.98 3.39 10.83", "Ge 6.02 3.39 10.83", "Ge 10.00 3.40 10.83", "Ge -2.00 7.76 10.70", "Ge 2.01 1.08 10.12", "Ge 5.99 1.08 10.12", "Ge 4.00 4.55 10.10", "Ge 10.00 1.08 10.08", "Ge 1.99 8.02 10.08", "Ge 6.01 8.02 10.08", "Ge 7.99 4.52 10.03", "Ge 0.02 4.52 10.03", "Ge 2.01 1.14 7.66", "Ge 5.99 1.14 7.66", "Ge 4.00 4.59 7.64", "Ge 10.00 1.13 7.63", "Ge 2.00 8.05 7.63", "Ge 6.00 8.05 7.63", "Ge 8.00 4.61 7.60", "Ge 0.00 4.61 7.60", "Ge -2.00 8.17 7.45", "Ge -2.00 5.78 6.81", "Ge 0.00 2.29 6.81", "Ge 8.00 2.29 6.81", "Ge 4.00 9.22 6.80", "Ge 4.00 2.29 6.80", "Ge 2.01 5.75 6.80", "Ge 5.99 5.75 6.80", "Ge -4.05 9.26 6.76", "Ge 0.05 9.26 6.76"]}, "run_times": ["r²SCAN+rVV10 relaxation of the starting surface in our DFT code, with other functionals' single points (72 atoms): 1,646 s on 16 vCPUs (AMD EPYC 9755).", "r²SCAN+rVV10 relaxations of a gas in our DFT code, with other functionals' single points, 6 runs (1 to 3 atoms): 29 to 800 s each on 8 vCPUs (AMD EPYC).", "relaxations with the treatment undone, on the learned potential PET-MAD-S (1.6): 24 s on 16 vCPUs (Intel Xeon 6975P-C).", "r²SCAN+rVV10 relaxations of the surfaces that products leave behind, in our DFT code, with other functionals' single points (70 atoms): 3,353 s on 16 vCPUs (AMD EPYC).", "HSE06 single points in our DFT code, from r²SCAN+rVV10's states, 2 runs (70 to 74 atoms): 119 to 130 s each on one H100.", "basin hopping on the learned potentials PET-MAD-XS and PET-MAD-S (1.6), 2 runs (74 atoms): 743 to 864 s each on 16 vCPUs (AMD EPYC, Intel Xeon).", "r²SCAN+rVV10 relaxations of a coverage's candidates in our DFT code, with other functionals' single points (74 atoms): 2,308 s on 16 vCPUs (AMD EPYC).", "r²SCAN+rVV10 relaxations of the surfaces that products leave behind, in our DFT code, with other functionals' single points, 2 runs (72 atoms): 4,313 to 5,932 s each on 32 vCPUs (AMD EPYC 9755, Intel Xeon 6975P-C)."]}